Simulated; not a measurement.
{"formula": "Y8C3OS3", "space_group": "R-3m", "property": "Bader charges", "method": {"name": "r²SCAN, with Bader's analysis of the density", "program": "our DFT code", "known_error": "In our tests on over 100 crystals, our DFT code's and VASP's mean charges of an element differed by 0.01 e in the median, and by about 0.3 e at most, in perchlorates, where our DFT code's match a calculation with all the electrons."}, "notes": ["Sites are numbered by element in the order of the structure's list, and are given only where an element's atoms differ by 0.05 e or more.", "A Bader charge is not an oxidation state: in a salt it's usually smaller, and in an alloy it also counts how the atoms share the space.", "Our own script averages the atoms' charges, and gives any maximum of the density on a bond between two like atoms of a non-metal or metalloid to those atoms.", "Electrons between the atoms, as in an electride, count as an atom's unless the density has a maximum there."], "values": {"mean_charges_e": {"Y": 1.74, "C": -2.36, "O": -1.54, "S": -1.58}, "charges_of_unlike_sites_e": {"Y1": 1.83, "Y2": 1.71}, "mean_basin_volumes_Å3": {"Y": 15.8, "C": 20.7, "O": 15.9, "S": 26.7}, "electrons_outside_the_atoms_per_formula_unit": 0.57}, "structure": {"cell": {"a": 7.346, "c": 18.747}, "sites": [["Y", "6c", 0, 0, 0.238], ["Y", "18h", 0.1628, 0.8372, 0.0949], ["C", "9d", 0.5, 0, 0.5], ["O", "3b", 0, 0, 0.5], ["S", "9e", 0.5, 0, 0]], "relaxed_in": "r²SCAN", "starting_structure": "a calculated one from the Alexandria database"}, "ground_state": {"method": "r²SCAN", "program": "our DFT code", "energy_above_hull_meV_per_atom": 34, "magnetic_order": "none"}, "notes_on_the_results": {"notes": ["The density has maxima away from the nuclei, whose 0.57 electrons per formula unit belong to no atom.", "The basins leave out 3% of the cell, where the density is under 0.001 electrons per bohr³ or belongs to no atom."]}, "run_times": {"this_property": ["Our DFT code, r²SCAN single point with Bader charges (15 atoms, 7×7×7 k-mesh): 13 s on 16 vCPUs (AMD EPYC)."]}}